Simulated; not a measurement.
{"material": "amorphous Si₆₅Mg₂₂Zr₇Al₆ oxynitride with 10% N", "family": "silicate glasses and oxynitrides", "design": {"base": "Si", "second": "Zr", "second_percent": 7, "third": "Mg", "third_percent": 22, "fourth": "Al", "fourth_percent": 6, "nitrogen": 10}, "nominal_atomic_percent": {"Al": 2.25, "Mg": 8.25, "N": 6.25, "O": 56.25, "Si": 24.38, "Zr": 2.62}, "method": "One cell of this glass, which learned potentials quenched from the melt and DFT then relaxed. One cell's values scatter about the glass's. Springs kept the hot anions from pairing. So fast a quench leaves more disorder than a real glass has, and the composition may really crystallise or unmix. VASP then calculated the cells in r²SCAN+rVV10 at one k-point, without spin. A cell counts as relaxed if no force is over 0.15 eV/Å. A learned potential proposes how the ions follow a strain or a field, and directions in which it slides are pinned. That can leave one cell's modulus a fifth too high. The moduli are Voigt's averages, an upper bound. Neighbours are counted within 1.32 times the cation's usual distance to its three nearest anions, and their means are over the cations. The mean bond length averages each kind of bond's median. The formation energy is from the elements' crystals and molecules, whose runs had their own cutoff and k-meshes, with no correction. The electrons' responses are plain r²SCAN's. The spectrum is of independent electrons on a finer mesh, with the empty bands raised by HSE06's shift. Tauc's line is fitted where α is 30,000 to 200,000 per cm, and no gap is given where it ends well below the cells' lowest transitions. The index is at 633 nm, from ε∞ in a finite field, with that spectrum's dispersion.", "check_against_measurements": {"summary": "Against measurements on dense films and bulk glasses of oxides and oxynitrides, this method's mean error, and its root-mean-square error in a change, were: density 1% low and 5% (45 cases); Young's modulus 18% low and 21% (29 cases); index 1% high and 3% (34 cases); dielectric constant κ 3% low and 37% (76 cases); Tauc gap 13% low and 23% (31 cases, and 1 with no value). Over amorphous materials of all sorts, they were 1% high and 2% for 50 bond lengths, and 1% high and 13% for 53 coordination numbers. No formation energy or thermal conductivity was compared.", "properties": {"density": {"bar": "met", "least_change_taken_as_resolved": "12%"}, "Young's modulus": {"bar": "missed, with an error in a change of 21% (23% among films), against a bar of 11% and 64% for predicting no change", "least_change_taken_as_resolved": "26%"}, "refractive index": {"bar": "missed, with an error in a change of 4.1% among films, against a bar of 3.5% and 19% for predicting no change", "least_change_taken_as_resolved": "7%"}, "dielectric constant κ": {"bar": "missed, with an error in a change of 37% (45% among films), against a bar of 15% and 90% for predicting no change", "least_change_taken_as_resolved": "57%"}, "Tauc gap": {"bar": "missed, with an error in a change of 23%, against a bar of 9% and 39% for predicting no change", "least_change_taken_as_resolved": "26%"}, "mean bond length": {"bar": "missed, with an error in a change of 2.7% among films, against a bar of 2% and 22% for predicting no change", "least_change_taken_as_resolved": "4%"}, "mean coordination number": {"bar": "missed, with an error in a change of 13% (15% among films), against a bar of 10% and 69% for predicting no change", "least_change_taken_as_resolved": "17%"}}}, "atoms_in_the_cell": {"Al": 2, "Mg": 8, "N": 6, "O": 56, "Si": 24, "Zr": 3}, "density_g_per_cm3": 2.848, "youngs_modulus_gpa": 86.998, "mean_coordination": 4.378, "mean_bond_length_angstrom": 1.81, "formation_energy_ev_per_atom": -2.822, "static_dielectric_constant": 6.743, "refractive_index": 1.645, "tauc_gap_ev": 5.487, "bulk_modulus_gpa": 56.313, "shear_modulus_gpa": 35.009, "electronic_dielectric_constant": 2.66, "hse06_gap_between_levels_at_gamma_ev": 4.648, "failures": [], "structure_from_the_learned_potential": {"cubic_cell_side_angstrom": 10.866, "positions_angstrom": {"Al": [[5.407, 5.895, 9.373], [4.883, 10.838, 0.687]], "Mg": [[9.376, 9.846, 4.268], [1.558, 9.456, 6.299], [1.909, 8.036, 0.273], [0.77, 3.195, 1.116], [5.336, 9.325, 8.811], [4.119, 0.744, 5.823], [5.176, 3.96, 0.832], [9.677, 0.983, 1.87]], "N": [[5.963, 10.216, 2.222], [4.064, 0.102, 9.773], [2.997, 5.63, 4.48], [2.572, 9.227, 8.123], [4.139, 3.845, 2.576], [1.83, 6.874, 9.429]], "O": [[5.504, 1.716, 0.845], [2.267, 0.405, 6.09], [5.426, 7.542, 2.43], [8.64, 1.659, 6.341], [7.318, 4.535, 2.607], [2.71, 6.963, 6.733], [1.668, 10.03, 10.692], [1.012, 2.678, 6.691], [5.212, 10.068, 4.845], [6.363, 10.208, 10.401], [9.181, 9.561, 10.593], [2.505, 4.55, 7.941], [8.111, 0.957, 0.165], [0.784, 1.145, 1.447], [3.354, 0.264, 1.595], [6.251, 1.868, 9.243], [0.256, 9.162, 4.755], [0.942, 7.067, 3.267], [4.497, 4.36, 9.735], [9.533, 9.821, 2.303], [7.741, 5.36, 5.36], [2.631, 8.473, 4.622], [4.753, 1.403, 3.88], [10.78, 0.231, 6.986], [7.144, 8.58, 4.043], [1.664, 0.882, 8.664], [1.471, 4.514, 2.712], [6.481, 8.524, 6.636], [8.632, 5.459, 0.562], [0.35, 5.046, 5.094], [7.539, 9.106, 8.745], [3.856, 2.36, 8.231], [9.728, 0.903, 3.956], [10.312, 7.584, 0.916], [8.536, 3.187, 4.315], [5.936, 3.618, 4.637], [7.774, 8.118, 1.484], [6.859, 5.602, 8.447], [9.5, 3.04, 1.508], [7.141, 3.469, 0.274], [3.442, 2.992, 5.202], [2.005, 3.482, 10.144], [0.311, 5.147, 0.402], [3.224, 6.266, 1.731], [5.213, 0.27, 7.386], [5.464, 6.121, 0.272], [8.671, 0.427, 8.684], [4.902, 7.396, 5.128], [3.887, 8.379, 0.413], [9.95, 5.571, 2.722], [8.659, 9.922, 6.375], [8.896, 7.445, 7.112], [7.224, 0.804, 4.25], [1.492, 9.396, 2.264], [10.104, 5.023, 8.17], [4.521, 7.31, 8.672]], "Si": [[9.202, 8.805, 1.127], [0.458, 5.543, 3.585], [6.589, 8.664, 2.441], [2.894, 7.582, 8.32], [8.257, 4.061, 1.332], [5.842, 0.211, 3.641], [1.28, 8.589, 3.664], [9.188, 0.411, 7.191], [3.07, 5.087, 2.873], [1.843, 10.785, 1.336], [4.527, 7.123, 1.148], [7.961, 8.717, 7.262], [6.803, 1.893, 10.775], [3.331, 7.079, 5.21], [5.917, 8.619, 5.148], [8.554, 1.655, 4.709], [2.503, 10.471, 9.282], [4.557, 3.049, 3.988], [10.022, 5.999, 1.142], [1.272, 1.162, 7.107], [7.36, 4.285, 4.232], [7.944, 10.393, 9.911], [4.88, 1.147, 8.686], [3.241, 3.588, 9.076]], "Zr": [[8.399, 5.557, 7.277], [2.041, 4.248, 5.957], [0.872, 5.16, 9.295]]}}, "structure_relaxed_by_dft": {"cubic_cell_side_angstrom": 10.825, "positions_angstrom": {"Al": [[5.397, 5.866, 9.327], [4.87, 10.794, 0.689]], "Mg": [[9.324, 9.82, 4.257], [1.514, 9.418, 6.289], [1.895, 8.001, 0.3], [0.776, 3.176, 1.122], [5.326, 9.271, 8.788], [4.109, 0.738, 5.8], [5.162, 3.934, 0.828], [9.64, 0.998, 1.873]], "N": [[5.944, 10.164, 2.216], [4.049, 0.107, 9.737], [2.973, 5.605, 4.453], [2.551, 9.186, 8.093], [4.091, 3.814, 2.548], [1.823, 6.842, 9.411]], "O": [[5.491, 1.717, 0.845], [2.256, 0.396, 6.059], [5.409, 7.491, 2.428], [8.594, 1.676, 6.324], [7.259, 4.53, 2.567], [2.689, 6.906, 6.712], [1.659, 9.99, 10.656], [0.987, 2.68, 6.667], [5.215, 10.02, 4.845], [6.345, 10.17, 10.374], [9.175, 9.527, 10.541], [2.502, 4.529, 7.924], [8.095, 0.953, 0.178], [0.777, 1.149, 1.449], [3.348, 0.268, 1.597], [6.239, 1.856, 9.195], [0.233, 9.124, 4.747], [0.927, 7.042, 3.243], [4.504, 4.327, 9.687], [9.495, 9.799, 2.301], [7.69, 5.409, 5.297], [2.617, 8.445, 4.613], [4.735, 1.391, 3.874], [10.731, 0.222, 6.957], [7.144, 8.534, 4.027], [1.654, 0.888, 8.631], [1.431, 4.485, 2.722], [6.484, 8.437, 6.619], [8.606, 5.459, 0.532], [0.311, 5.053, 5.105], [7.519, 9.065, 8.721], [3.85, 2.338, 8.173], [9.717, 0.921, 3.958], [10.304, 7.567, 0.913], [8.495, 3.212, 4.292], [5.896, 3.623, 4.613], [7.756, 8.078, 1.462], [6.849, 5.596, 8.397], [9.461, 3.04, 1.502], [7.119, 3.465, 0.243], [3.411, 2.978, 5.193], [2.02, 3.446, 10.131], [0.325, 5.119, 0.42], [3.187, 6.247, 1.705], [5.21, 0.234, 7.351], [5.444, 6.094, 0.265], [8.633, 0.441, 8.657], [4.883, 7.358, 5.119], [3.881, 8.368, 0.411], [9.871, 5.571, 2.722], [8.609, 9.889, 6.346], [8.923, 7.412, 7.099], [7.214, 0.813, 4.219], [1.486, 9.363, 2.259], [10.072, 4.973, 8.135], [4.507, 7.276, 8.634]], "Si": [[9.184, 8.779, 1.12], [0.423, 5.529, 3.585], [6.573, 8.616, 2.429], [2.876, 7.544, 8.292], [8.221, 4.064, 1.305], [5.828, 0.206, 3.629], [1.264, 8.56, 3.657], [9.141, 0.419, 7.162], [3.034, 5.061, 2.847], [1.836, 10.749, 1.336], [4.506, 7.094, 1.138], [7.955, 8.664, 7.244], [6.788, 1.886, 10.727], [3.315, 7.046, 5.192], [5.915, 8.566, 5.136], [8.532, 1.68, 4.689], [2.491, 10.433, 9.248], [4.517, 3.038, 3.969], [9.991, 5.984, 1.139], [1.26, 1.162, 7.072], [7.309, 4.304, 4.196], [7.924, 10.353, 9.878], [4.874, 1.128, 8.643], [3.24, 3.555, 9.043]], "Zr": [[8.384, 5.52, 7.22], [2.021, 4.252, 5.944], [0.871, 5.128, 9.274]]}}, "run_times": ["melt and quench on the learned potential PET-MAD-S 1.6 (with VASP's single points, to correct its pressure), 6 runs (96 to 103 atoms): 2,855 to 6,900 s each on 4 vCPUs (AMD EPYC, Intel Xeon).", "r²SCAN+rVV10 relaxation in VASP, 6 runs (96 to 103 atoms): 318 to 380 s each on 16 vCPUs (AMD EPYC).", "r²SCAN response to a field in VASP, 4 runs (96 to 103 atoms): 1,033 to 1,740 s each on 16 vCPUs (AMD EPYC).", "r²SCAN+rVV10 force constants in VASP, 4 runs (96 to 103 atoms): 337 to 654 s each on 16 vCPUs (AMD EPYC, Intel Xeon).", "r²SCAN+rVV10 elastic constants in VASP, 6 runs (96 to 103 atoms): 648 to 1,016 s each on 16 vCPUs (AMD EPYC, Intel Xeon).", "HSE06 levels in VASP, 4 runs (96 to 103 atoms): 118 to 152 s each on 16 vCPUs (AMD EPYC).", "r²SCAN optical spectrum in VASP, 4 runs (96 to 103 atoms): 526 to 748 s each on 16 vCPUs (AMD EPYC)."]}